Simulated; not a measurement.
{"formula": "BiRuTe", "space_group": "P2_1/c", "property": "Bader charges", "method": {"name": "r²SCAN, with Bader's analysis of the density", "program": "our DFT code", "known_error": "In our tests on over 100 crystals, our DFT code's and VASP's mean charges of an element differed by 0.01 e in the median, and by about 0.3 e at most, in perchlorates, where our DFT code's match a calculation with all the electrons."}, "notes": ["A Bader charge is not an oxidation state: in a salt it's usually smaller, and in an alloy it also counts how the atoms share the space.", "Our own script averages the atoms' charges, and gives any maximum of the density on a bond between two like atoms of a non-metal or metalloid to those atoms.", "The values leave out spin–orbit coupling.", "The remaining notes are on the crystal's structure and ground state.", "Without spin–orbit coupling, the gap in r²SCAN of a compound of Pb, Bi or Po can be far wider than the real one, as it is in PbTe and Bi₂Te₃."], "values": {"mean_charges_e": {"Bi": 0.32, "Ru": -0.24, "Te": -0.08}, "mean_basin_volumes_Å3": {"Bi": 25.9, "Ru": 18.5, "Te": 26.4}}, "structure": {"cell": {"a": 6.806, "b": 6.679, "c": 6.845, "beta": 114.38}, "sites": [["Bi", "4e", 0.1407, 0.143, 0.3797], ["Ru", "4e", 0.286, 0.5067, 0.2963], ["Te", "4e", 0.349, 0.6363, 0.6758]], "relaxed_in": "r²SCAN", "starting_structure": "a calculated one, made by putting other elements into a structure from the Materials Project or the Crystallography Open Database and relaxing it with the learned potential PET-OMat"}, "ground_state": {"method": "r²SCAN", "program": "our DFT code", "energy_above_hull_meV_per_atom": 0, "magnetic_order": "none"}, "run_times": {"this_property": ["Our DFT code, r²SCAN single point with Bader charges (12 atoms, 150 k-points): 42 s on 4 vCPUs (AMD EPYC)."]}}